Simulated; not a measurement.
{"formula": "La2IrCu", "space_group": "P2_1/m", "property": "orbital make-up of the electronic states", "method": {"name": "r²SCAN, with Löwdin's projections of the states", "program": "our DFT code", "known_error": "In our tests on 61 crystals, our DFT code and VASP agreed within 0.05 eV on a centre and 1 point on a share nine times in ten, but another choice of orbitals often changes a share by 10 to 60% of itself, and typically moves a centre by 0.1 eV, or by 0.3 for an early metal's d and 0.7 for a metal's p."}, "notes": ["Our DFT code projects the states on free atoms' orbitals, made orthogonal by Löwdin's method, and our own script averages over energy, so counts and shares are approximate.", "A shell's centre is the mean energy of the middle 80% of its filled states, over all its element's atoms, and its marks are the means around their 10% and 90% points. Its count includes its share of the bonds, so a formally empty shell has one too.", "Energies are from the Fermi level, and states are counted down to −12 eV, or −17 for La 5d. A shell may have gaps between its marks, so its centre is a mean and needn't be a level. Weight in a distant band can pull a mark far out, and the centre too.", "Densities of states are of both spins, and are converged to about 5%, except beside narrow peaks and in dips. Those at the Fermi level are averaged over about 0.1 eV, so beside a steep edge they take in its tail.", "The rest of the states lies in shells that aren't named, such as most elements' outer s, or in no orbital, as between the atoms. Most metals' empty p shells aren't projected on, so their neighbours' counts and shares take in part of that weight.", "The d shell of La is wide enough to take in part of the neighbours' states, so its weight in the filled states and at the Fermi level can be too high.", "The f shell of La is empty in the free atom, so its count is mixed in from other states, and its weight in the filled states and at the Fermi level depends much on the projection.", "These states are calculated without spin–orbit coupling, which would split Ir 5d."], "structure": {"cell": {"a": 5.915, "b": 4.419, "c": 7.993, "beta": 110.52}, "sites": [["La", "2e", 0.2224, 0.25, 0.4394], ["La", "2e", 0.2332, 0.25, 0.9256], ["Ir", "2e", 0.6587, 0.25, 0.286], ["Cu", "2e", 0.6485, 0.25, 0.7869]], "relaxed_in": "r²SCAN", "starting_structure": "a calculated one from the Open Quantum Materials Database"}, "values": {"filled_shells": {"La 5d": {"electrons_per_atom": 2.2, "centre_eV": -2.27, "lower_mark_eV": -4.2, "upper_mark_eV": -0.3}, "La 4f": {"electrons_per_atom": 0.2, "centre_eV": -2.01, "lower_mark_eV": -3.6, "upper_mark_eV": -0.3}, "Ir 5d": {"electrons_per_atom": 8.1, "centre_eV": -2.48, "lower_mark_eV": -3.7, "upper_mark_eV": -1.7}, "Cu 3d": {"electrons_per_atom": 9.7, "centre_eV": -3.22, "lower_mark_eV": -3.7, "upper_mark_eV": -2.2}}, "states_at_the_fermi_level_per_eV_per_atom": 0.74, "mean_states_per_eV_per_atom_in_ranges_from_the_fermi_level": {"−1.5 to 0 eV": 0.49, "−0.3 to 0 eV": 0.71, "0 to 0.3 eV": 0.81, "0 to 1.5 eV": 0.98}, "shares_at_the_fermi_level_percent": {"La 5d": 63, "Ir 5d": 7, "La 4f": 6, "Cu 3d": 2, "the rest": 22}, "states_at_the_fermi_level_per_eV_per_atom_of_its_element": {"La 5d": 0.93, "La 4f": 0.082, "Ir 5d": 0.22, "Cu 3d": 0.066}}, "ground_state": {"method": "r²SCAN", "program": "our DFT code", "energy_above_hull_meV_per_atom": 1, "magnetic_order": "none"}, "notes_on_the_results": {"notes": ["Within 1.5 eV of the Fermi level the density of states, per eV and atom and averaged over about 0.1 eV, is highest (1.31) at +1.15 eV. Within 1.5 eV of the Fermi level it is lowest (0.17) at −0.95 eV."]}, "run_times": {"this_property": ["Our DFT code, r²SCAN single point with density of states (8 atoms, 280 k-points, 1,620-point k-mesh for the density of states): 37 s on 16 vCPUs (AMD EPYC)."]}}